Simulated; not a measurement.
{"subject": "Segregation of La to the coincidence interface of Mo(001) with TiN(001)", "series": ["Guests at the coincidence interface of Mo(001) with TiN(001), in which the guest changes", "La at the interfaces of Mo (bcc), in which the other material or the faces that meet changes"], "method": "Plane-wave PAW r²SCAN, at a cutoff of 510 eV, with no spin–orbit coupling, zero-point energy or entropy. The periodic cell has 146 sites and one guest for every 0.79 nm² of the interface, 8.9 Å from its images. Its size is fixed, and its second interface, whose atoms are held, is 15.0 Å away across the Mo. The learned potential PET-MAD proposed forms at the interface from 28 starts. r²SCAN relaxed 5 of those forms, mostly the likeliest to be lowest. The perfect crystal, in a cell of 128 sites, was searched likewise. The starts had the guest both on sites and in holes, and an atom that it replaces goes to the perfect crystal. The interface has more symmetry than the whole cell, so some of the forms that were relaxed may be near copies. Only the lowest of any that match is listed. A guest beside a vacancy wasn't tried, and a large one may lie lower there. Nor was it tried on the sites of the TiN or inside that, where it may lie lower. Relaxations ran to 0.015 eV/Å, looser than the program's default, on 5 k-points with a Gaussian smearing of 0.25 eV. Each energy is a single point on 33 k-points, at a smearing of 0.15 eV, with a search for lower electronic states, extrapolated to no smearing. In those the program solves a few k-points and interpolates to the rest, which isn't its default, and the search's trials take a coarser mesh. The other cells' meshes are about as dense. The other methods are such single points on r²SCAN's lowest structures, scaled to their own volume of Mo: PBEsol (480 eV, lengths × 0.9932) and RPBE (480 eV, lengths × 1.008). Neighbours are an element's atoms up to 1.25 times as far as its nearest. A segregation energy is a form's energy less that of the guest's lowest form in the perfect crystal, so a negative one means that the interface binds it. Whether the guest would dissolve or precipitate isn't tested.", "known_errors": "In our tests on 6 cases at interfaces, twice the area moved the lowest segregation energy by 0.04 eV on average (8% of the mean size, and at most 0.11 eV), and the change in the work of separation by 0.07 eV on average (8% of the mean size, and at most 0.18 eV). Harder searches on other potentials found a form over 0.05 eV lower, in the bulk or at the interface, in none of 20 random cases, and on the faces in 4 of 20. None of those tests had a compound wire or SiO2. ", "lab_check": "Too few measurements could be compared to pass or fail our segregation energies at interfaces. Against the only one, a loosely measured enthalpy at Al's interface with Al₂O₃, r²SCAN bound the guest too weakly, by 57% of the measured size.", "clean_interface": {"method": "r²SCAN", "surface_cells_of_wire_and_partner": [8, 9], "angle_between_their_shortest_lattice_vectors_deg": 45.0, "wire_strain_percent": 0, "partner_principal_strains_percent": [-0.7, -0.7], "wire_thickness_A": 15.0, "partner_thickness_A": 8.7, "wire_atoms_in_a_full_layer": 8, "wire_atoms_added_at_the_interface": 2, "wires_outer_layers": [{"atoms": 10, "spacing_from_the_partners_first_layer_A": 2.23}], "pairs_across_the_interface": {"Mo-N": {"shortest_A": 2.03, "within_2.7_A": {"pairs_per_nm2": 11.3, "mean_A": 2.19}}, "Mo-Ti": {"shortest_A": 2.56, "within_3.77_A": {"pairs_per_nm2": 46.6, "mean_A": 3.04}}}, "work_of_separation_J_m2": 2.38, "parted_face": "The faces keep the interface's own arrangement or number of atoms, so they aren't both perfect.", "work_of_adhesion_against_a_perfect_face_J_m2": 2.26, "work_of_parting_one_layer_within_the_wire_J_m2": 4.89, "found_by": "learned potentials' searches over translations and the number of the wire's atoms, with the lowest forms relaxed in r²SCAN. The orientation and termination were chosen, and the interface was kept sharp."}, "in_the_perfect_crystal": [{"form": "in place of Mo", "r²SCAN": {"site_without_the_guest": {"neighbours": "14 Mo at a mean 2.91 Å", "Voronoi_volume_A3": 15.6}, "guest_to_neighbours_A": {"Mo": [2.79, 2.79, 2.79, 2.79, 2.79, 2.79, 2.79, 2.79, 3.23, 3.23, 3.23, 3.23, 3.23, 3.23]}, "guest_Voronoi_volume_A3": 16.8, "largest_move_of_the_host_A": 0.08, "guest_Bader_charge_e": 0.42, "guest_Hirshfeld_moment_muB": 0.0}, "PBEsol": {"guest_Hirshfeld_moment_muB": 0.0}, "RPBE": {"guest_Hirshfeld_moment_muB": 0.0}}], "at_the_interface": [{"form": "in place of Mo, 1.3 Å from the plane (the roomiest site)", "r²SCAN": {"site_without_the_guest": {"neighbours": "1 N at a mean 2.35 Å, 9 Mo at a mean 3.00 Å and 4 Ti at a mean 3.19 Å", "Voronoi_volume_A3": 17.7}, "guest_to_neighbours_A": {"N": [2.53], "Mo": [2.87, 2.87, 2.87, 2.88, 3.22, 3.22, 3.22, 3.22, 3.4, 3.55, 3.55, 3.56, 3.56], "Ti": [3.26, 3.26, 3.26, 3.26]}, "guest_Voronoi_volume_A3": 19.5, "largest_move_of_the_host_A": 0.16, "guest_Bader_charge_e": 0.98, "guest_Hirshfeld_moment_muB": 0.0, "segregation_energy_eV": -3.19}, "PBEsol": {"guest_Hirshfeld_moment_muB": 0.0}, "RPBE": {"guest_Hirshfeld_moment_muB": 0.0}}, {"form": "in place of Mo, 1.2 Å from the plane", "r²SCAN": {"site_without_the_guest": {"neighbours": "1 Ti at a mean 2.56 Å, 9 Mo at a mean 2.73 Å and 4 N at a mean 3.54 Å", "Voronoi_volume_A3": 15.3}, "guest_off_that_site_A": 0.67, "guest_to_neighbours_A": {"Ti": [2.63], "Mo": [2.99, 3.0, 3.01, 3.02, 3.15, 3.16, 3.17, 3.17, 3.4], "N": [3.07, 3.07, 3.08, 3.09]}, "guest_Voronoi_volume_A3": 20.3, "largest_move_of_the_host_A": 0.74, "guest_Bader_charge_e": 1.0, "guest_Hirshfeld_moment_muB": 0.0, "segregation_energy_eV": -2.47}}, {"form": "in place of Mo, 1.2 Å from the plane", "r²SCAN": {"site_without_the_guest": {"neighbours": "1 N at a mean 2.30 Å, 7 Mo at a mean 2.82 Å and 4 Ti at a mean 3.15 Å", "Voronoi_volume_A3": 16.3}, "guest_to_neighbours_A": {"N": [2.51], "Mo": [2.78, 2.79, 2.94, 2.95, 3.05, 3.23, 3.23, 3.42], "Ti": [3.02, 3.28, 3.29, 3.48]}, "guest_Voronoi_volume_A3": 19.5, "largest_move_of_the_host_A": 0.45, "guest_Bader_charge_e": 0.92, "guest_Hirshfeld_moment_muB": 0.0, "segregation_energy_eV": -2.38}}, {"form": "in place of Mo, 0.8 Å from the plane (the tightest site)", "r²SCAN": {"site_without_the_guest": {"neighbours": "1 N at a mean 2.03 Å and 4 Mo at a mean 2.58 Å", "Voronoi_volume_A3": 15.1}, "guest_off_that_site_A": 0.38, "guest_to_neighbours_A": {"N": [2.44], "Mo": [2.46, 2.79, 3.05, 3.07], "Ti": [3.12, 3.12, 3.3, 3.32]}, "guest_Voronoi_volume_A3": 19.4, "largest_move_of_the_host_A": 0.59, "guest_Bader_charge_e": 0.75, "guest_Hirshfeld_moment_muB": 0.0, "segregation_energy_eV": -1.1}}], "lowest_form": {"segregation_energy_eV": {"r²SCAN": -3.19, "PBEsol": -2.99, "RPBE": -3.01}, "agreement": "The methods agree on the sign. In r²SCAN, PBEsol and RPBE the interface binds the guest. They span 0.20 eV, or 6% of the largest."}, "cohesion": {"method": "The cell is parted between its two materials by 13 Å of vacuum, with a dipole correction, and relaxed. The change in the work of separation is the guest's energy on the faces less that in its lowest form at the interface (Rice and Wang's measure), so a positive one strengthens it and a negative one embrittles it. This is ideal brittle parting, with no plasticity, and it matters only as far as the guest gathers there. r²SCAN relaxed 6 of the potential's forms on the faces. Some places that would also draw an added Mo atom out of the perfect crystal aren't counted for an added guest. The two materials stay joined at the cell's second interface.", "lab_check": "This sort missed its lab check, of the sign of a guest's effect on adhesion. With the guest in the lowest form that counted on either face, r²SCAN (in some cases r²SCAN+rVV10) had the right sign in 12 of 13 cases where it lowers a measured adhesion, and in 6 of 11 where it raises one (3 of 11 before we found values on oxides' faces unsound, and stopped counting them). With the guest kept on the wire's face those were 9 of 13 and 9 of 11. Most of the measurements are loose, and a bare face can be far more reactive than a real one.", "with_the_guest_on_the_face_of_the_wire": {"form": "in place of Mo, 0.5 Å beneath the outermost plane of the face of Mo, though open to the vacuum", "r²SCAN": {"site_without_the_guest": {"neighbours": "6 Mo at a mean 2.76 Å"}, "guest_off_that_site_A": 0.99, "guest_to_neighbours_A": {"Mo": [3.24, 3.25, 3.3, 3.3, 3.3, 3.39, 3.39, 3.44, 3.91]}, "largest_move_of_the_host_A": 0.1, "guest_Bader_charge_e": 1.24, "guest_Hirshfeld_moment_muB": 0.0, "change_in_work_function_eV": -0.35, "segregation_energy_eV": -5.57}, "PBEsol": {"guest_Hirshfeld_moment_muB": 0.0}, "RPBE": {"guest_Hirshfeld_moment_muB": 0.0}, "change_in_work_of_separation_eV_per_guest": {"r²SCAN": -2.38, "PBEsol": -2.13, "RPBE": -2.14}, "at_this_coverage": {"r²SCAN": {"J_m2": -0.48, "percent_of_the_clean_work": -20.2}}, "agreement": "The methods agree on the sign. In r²SCAN, PBEsol and RPBE it lowers the work of separation of the interface. They span 0.25 eV, or 11% of the largest."}, "with_the_guest_on_the_face_of_the_other_material": {"form": "added, 2.2 Å beyond the outermost plane of the face of TiN", "r²SCAN": {"guest_to_neighbours_A": {"N": [2.51, 2.54], "Ti": [2.85, 2.85]}, "largest_move_of_the_host_A": 0.13, "guest_Bader_charge_e": 0.8, "guest_Hirshfeld_moment_muB": 0.96, "change_in_work_function_eV": -0.67, "segregation_energy_eV": -1.87}, "PBEsol": {"guest_Hirshfeld_moment_muB": 0.0}, "RPBE": {"guest_Hirshfeld_moment_muB": 0.58}, "change_in_work_of_separation_eV_per_guest": {"r²SCAN": 1.32, "PBEsol": 1.63, "RPBE": 1.44}, "at_this_coverage": {"r²SCAN": {"J_m2": 0.27, "percent_of_the_clean_work": 11.2}}, "agreement": "The methods agree on the sign. In r²SCAN, PBEsol and RPBE it raises the work of this parting, which isn't the easiest. They span 0.31 eV, or 19% of the largest."}}, "structure": {"about": "The lowest form at the interface, relaxed in r²SCAN, in Å, from the guest outwards. The interface is normal to z.", "cell": [[6.301, 6.301, 0.0], [-6.301, 6.301, 0.0], [-0.391, -0.391, 23.641]], "atoms": "La 0.00 0.00 0.00; N 0.00 0.00 2.53; Mo -1.53 -1.53 -1.88; Mo -1.52 1.53 -1.89; Mo 1.54 -1.53 -1.89; Mo 1.54 1.53 -1.89; Mo -2.25 -2.25 0.49; Mo -2.25 2.25 0.48; Mo 2.25 -2.25 0.48; Mo 2.25 2.25 0.49; Ti 0.00 2.07 2.53; Ti 0.00 -2.07 2.53; Ti -2.07 0.00 2.53; Ti 2.07 0.00 2.53; Mo 0.00 0.00 -3.40; Mo 0.00 -3.55 0.11; Mo -3.55 0.00 0.12; Mo 3.55 0.01 0.11; Mo 0.01 3.56 0.12; N 2.11 -2.11 2.51; N -2.11 2.11 2.51; N -2.11 -2.11 2.53; N 2.11 2.11 2.52; Mo -3.19 0.00 -3.28; Mo 0.01 -3.19 -3.28; Mo 0.00 3.19 -3.28; Mo 3.20 0.00 -3.28; Ti 0.00 0.00 4.64; N 4.19 0.00 2.33; N 0.00 4.19 2.33; N -4.18 0.00 2.35; N 0.00 -4.18 2.35; N 2.12 0.00 4.59; N 0.00 2.12 4.59; N -2.11 0.00 4.60; N 0.00 -2.11 4.61; Mo -4.66 1.64 -1.67; Mo -1.63 4.67 -1.67; Mo 1.64 4.66 -1.67; Mo 4.67 1.64 -1.67; Ti -2.04 4.27 2.50; Ti -2.04 -4.26 2.51; Ti -4.26 -2.04 2.51; Ti -4.26 2.04 2.51; Mo -1.58 -1.58 -4.89; Mo -1.58 1.58 -4.91; Mo 1.58 -1.58 -4.91; Mo 1.59 1.58 -4.91; Ti -2.10 2.10 4.55; Ti 2.10 -2.10 4.55; Ti -2.10 -2.10 4.57; Ti 2.10 2.10 4.57; Mo -3.14 3.15 -3.25; Mo 3.15 3.15 -3.25; Ti 0.00 4.23 4.55; Ti 4.23 0.00 4.55; Ti 0.00 -4.23 4.58; Ti -4.23 0.00 4.58; Mo 0.01 6.31 -0.49; Mo 0.00 0.00 -6.44; N 4.20 -2.10 4.54; N -2.10 -4.20 4.57; N -4.20 -2.10 4.57; N 2.10 -4.20 4.57; Ti -6.30 0.00 2.14; N 0.00 0.00 6.71; Mo -4.72 1.57 -4.85; Mo 4.73 1.58 -4.85; Mo -1.57 4.73 -4.85; Mo 1.58 4.73 -4.85; Ti 2.12 -0.02 6.70; Ti -0.02 2.13 6.70; Ti -0.02 -2.10 6.75; Ti -2.11 -0.02 6.75; Mo 0.00 6.30 -3.30; Mo -3.16 0.00 -6.41; Mo 0.00 -3.16 -6.41; Mo 3.16 0.00 -6.42; Mo 0.00 3.16 -6.42; N 2.10 2.10 6.68; N 2.09 -2.10 6.71; N -2.10 2.09 6.71; N -2.10 -2.09 6.72; N -6.30 0.00 4.52; Mo -3.15 3.15 -6.41; Mo 3.15 3.15 -6.40; N 0.00 -4.20 6.68; N 4.21 0.01 6.68; N -4.20 0.00 6.68; N 0.01 4.21 6.68; Ti 2.12 -4.18 6.68; Ti 4.19 -2.11 6.68; Ti -2.10 -4.17 6.70; Ti -4.17 -2.10 6.70; Mo -1.58 -1.58 -7.97; Mo -1.57 1.58 -8.02; Mo 1.59 -1.58 -8.02; Mo 1.58 1.58 -8.03; Ti 0.07 0.07 8.71; Mo 0.00 6.30 -6.41; N 2.14 -0.01 8.84; N -0.01 2.14 8.84; N -0.03 -2.11 8.95; N -2.11 -0.03 8.95; Ti -0.01 -6.31 6.69; Ti 2.06 2.06 8.75; Ti 2.05 -2.09 8.84; Ti -2.09 2.05 8.84; Ti -2.09 -2.09 8.84; Mo -4.73 1.57 -8.00; Mo 1.57 4.73 -8.01; Mo 4.73 1.57 -8.01; Mo -1.57 4.73 -8.03; Mo 0.01 0.01 -9.54; Ti 4.21 0.02 8.76; Ti 0.02 4.22 8.76; Ti 0.05 -4.26 8.74; Ti -4.26 0.05 8.74; N 4.21 -2.09 8.64; N 2.13 -4.17 8.83; N -2.12 -4.18 8.85; N -4.18 -2.12 8.85; Mo -3.17 0.01 -9.54; Mo 0.01 -3.17 -9.54; Mo 3.17 0.00 -9.56; Mo 0.00 3.17 -9.56; Mo 3.14 3.14 -9.55; Mo -3.14 3.16 -9.55; N -0.01 -6.31 8.84; Mo -0.58 -0.57 11.07; Mo -1.58 -1.58 -10.99; Mo 2.65 -0.35 10.99; Mo -0.35 2.65 10.99; Mo -1.57 1.60 -11.14; Mo 1.60 -1.57 -11.14; Mo 1.58 1.58 -11.18; Mo -0.01 6.29 -9.56; Mo -0.50 -3.31 11.04; Mo -3.31 -0.49 11.04; Mo 2.92 2.92 11.00; Mo 2.66 -3.64 10.98; Mo -4.73 1.57 -11.17; Mo 1.56 4.73 -11.18; Mo 4.73 1.56 -11.18; Mo 4.72 -1.58 -11.22; Mo 5.97 -0.33 11.00"}, "run_times": ["relaxations with the learned potential PET-MAD, which propose the guest's sites, 3 runs (128 to 146 atoms): 87 to 311 s each on 16 vCPUs (AMD EPYC, Intel Xeon).", "r²SCAN relaxation, 13 runs (128 to 146 atoms): 151 to 1,473 s each on 8 vCPUs (AMD EPYC, AMD EPYC 9755, Intel Xeon).", "r²SCAN single point, with a search for lower electronic states, in the DFT code, 3 runs (128 to 146 atoms): 35 to 78 s each on one H200.", "r²SCAN single point, with a search for lower electronic states, in the DFT code, 6 runs (128 to 146 atoms): 678 to 1,467 s each on 16 vCPUs (AMD EPYC, Intel Xeon, Intel Xeon 6975P-C).", "PBEsol stresses of the perfect crystal, for its lattice, in the DFT code (1 atoms): 5 s on 16 vCPUs (AMD EPYC).", "PBEsol single point, with a search for lower electronic states, in the DFT code, 3 runs (128 to 146 atoms): 269 to 956 s each on 16 vCPUs (AMD EPYC, Intel Xeon).", "RPBE stresses of the perfect crystal, for its lattice, in the DFT code (1 atoms): 4 s on 16 vCPUs (AMD EPYC).", "RPBE single point, with a search for lower electronic states, in the DFT code, 3 runs (128 to 146 atoms): 164 to 546 s each on 16 vCPUs (AMD EPYC, Intel Xeon).", "PBEsol single point, with a search for lower electronic states, in the DFT code, 5 runs (146 to 147 atoms): 28 to 80 s each on one H100.", "RPBE single point, with a search for lower electronic states, in the DFT code, 2 runs (146 atoms): 24 to 34 s each on one H200.", "r²SCAN relaxation (146 atoms): 21 s on one H200.", "r²SCAN relaxation, 7 runs (146 to 147 atoms): 378 to 1,038 s each on 16 vCPUs (AMD EPYC, Intel Xeon).", "r²SCAN relaxation, 3 runs (146 to 147 atoms): 27 to 32 s each on one H100.", "r²SCAN single point, with a search for lower electronic states, in the DFT code, 4 runs (146 to 147 atoms): 86 to 165 s each on one H100.", "RPBE single point, with a search for lower electronic states, in the DFT code, 3 runs (146 to 147 atoms): 37 to 76 s each on one H100."]}